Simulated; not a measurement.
{"series": "Cu(cyclo[CCH2CH2CHCHCH2CH2CH])* → Cu* + cyclo[CCH2CH2CHCHCH2CH2CH]*, on the clean faces of conductors", "what_changes": "the face", "about": "These values are gathered from the members' own records, and the series may have further members that aren't given here. A pair of members is compared in the methods that have both. The methods disagree on it if two put it in opposite orders, each by more than any stated margin, and it's otherwise too close to tell if one is within that margin. Signs are counted likewise. A percentage is null where the mean size is within the margin. Agreement between methods doesn't show that they're right.", "quantities": [{"quantity": "the reaction's energy, in eV", "methods_and_checks": ["Plane-wave PAW DFT. rev-vdW-DF2 made the structures and vibrations, from starts that learned potentials proposed, and r²SCAN+rVV10, optB88-vdW and RPBE are single points on those structures. optB88-vdW is close kin to rev-vdW-DF2, so their agreement shows little, and RPBE has no dispersion, so it binds large fragments too weakly. A star marks what is adsorbed. Each fragment is alone in its cell on a clean face, where a film that grows is crowded and rough. Energies are electronic, with no zero-point energy unless they say so. Against 9 binding energies of H, O and small molecules on Ru, Rh and Ir, derived from measurements, the mean absolute error was 0.33 eV (29% of the mean size) in rev-vdW-DF2, 0.49 (43%) in r²SCAN+rVV10, 0.33 (29%) in optB88-vdW and 0.29 (25%) in RPBE. In rev-vdW-DF2, all of them were too strong. RPBE's error is mostly that of NH₃ and two alkanes, which it binds too weakly or not at all. In rev-vdW-DF2, 7 differences between them of over 0.2 eV (0.61 on average) were 25% off, and 100% had the right sign. So rev-vdW-DF2 missed our pass mark (0.2 eV and 25%, with differences under 50% off and 85% right in sign). Trends between faces are barely tested. No measured case had a halogen, a precursor or a large ligand, or was on Mo or a compound. In all 26 whole reactions that were checked against tabulated enthalpies (of metal halides, carbonyls and RuO₄), all four methods put the way from the gaseous precursor to the film too far uphill, by a mean 1.6 to 1.9 eV a molecule (47% to 57% of the mean size). Their spread doesn't show this error, and how it's shared among the steps is unknown."], "members": [{"member": "θ-CuAl₂(001)", "note": "Cu(cyclo[CCH2CH2CHCHCH2CH2CH])* moves an atom of the slab by 0.76 Å, so it doesn't simply lie on the face as that was cut. Cu* moves distant atoms of the slab by up to 0.63 Å, so its energy may include a change of the face itself.", "rev-vdW-DF2": -0.02, "r²SCAN+rVV10": 0.0, "optB88-vdW": -0.1, "RPBE": -0.02}, {"member": "θ-CuAl₂(101)", "rev-vdW-DF2": -0.12, "r²SCAN+rVV10": -0.12, "optB88-vdW": -0.13, "RPBE": -0.3}], "agreement": {"margin": 0.05, "all methods but RPBE": {"on_each_member's_sign": {"agree": 1, "disagree": 0, "too_close_to_tell": 1}, "on_each_pair's_order": {"agree": 0, "disagree": 0, "too_close_to_tell": 1}}, "all methods": {"on_each_member's_sign": {"agree": 1, "disagree": 0, "too_close_to_tell": 1}, "on_each_pair's_order": {"agree": 0, "disagree": 0, "too_close_to_tell": 1}}, "r²SCAN+rVV10 against rev-vdW-DF2": {"on_each_member's_sign": {"agree": 1, "disagree": 0, "too_close_to_tell": 1}, "on_each_pair's_order": {"agree": 1, "disagree": 0}, "mean_difference": 0.01, "mean_absolute_difference_as_percent_of_the_mean_size": 14.3, "mean_absolute_difference_in_changes_between_members_as_percent_of_their_mean_size": 20.0}, "optB88-vdW against rev-vdW-DF2": {"on_each_member's_sign": {"agree": 1, "disagree": 0, "too_close_to_tell": 1}, "on_each_pair's_order": {"agree": 0, "disagree": 0, "too_close_to_tell": 1}, "mean_difference": -0.045, "mean_absolute_difference_as_percent_of_the_mean_size": 64.3, "mean_absolute_difference_in_changes_between_members_as_percent_of_their_mean_size": 70.0}, "RPBE against rev-vdW-DF2": {"on_each_member's_sign": {"agree": 1, "disagree": 0, "too_close_to_tell": 1}, "on_each_pair's_order": {"agree": 1, "disagree": 0}, "mean_difference": -0.09, "mean_absolute_difference_as_percent_of_the_mean_size": 128.6, "mean_absolute_difference_in_changes_between_members_as_percent_of_their_mean_size": 180.0}}}, {"quantity": "the barrier, as the rise from the reactants to the highest of them, the top and the products, in eV", "methods_and_checks": ["Plane-wave PAW DFT. rev-vdW-DF2 made the structures and vibrations, from starts that learned potentials proposed, and r²SCAN+rVV10, optB88-vdW and RPBE are single points on those structures. optB88-vdW is close kin to rev-vdW-DF2, so their agreement shows little, and RPBE has no dispersion, so it binds large fragments too weakly. A star marks what is adsorbed. Each fragment is alone in its cell on a clean face, where a film that grows is crowded and rough. Energies are electronic, with no zero-point energy unless they say so. Against 15 barriers of small molecules on Ru, Rh, Ir and NiAl, derived from measurements (three are those of functionals that match molecular beams, one of them RPBE), the mean absolute error was 0.41 eV (46% of the mean size) in rev-vdW-DF2, 0.50 (55%) in r²SCAN+rVV10, 0.35 (39%) in optB88-vdW and 0.16 (18%) in RPBE. On average rev-vdW-DF2 put the 7 from the gas 0.56 eV (77%) too low, the 5 splittings on the surface 0.29 eV (31%) too low and the 3 recombinations 0.28 eV (22%) too high. In rev-vdW-DF2, 29 differences between them of over 0.2 eV (0.87 on average) were 58% off, and 86% had the right sign. So rev-vdW-DF2 missed our pass mark (0.2 eV and 25%, with differences under 50% off and 85% right in sign). RPBE met it. Trends between faces are barely tested. No measured case had a halogen, a precursor or a large ligand, or was on Mo or a silicide. In all 26 whole reactions that were checked against tabulated enthalpies (of metal halides, carbonyls and RuO₄), all four methods put the way from the gaseous precursor to the film too far uphill, by a mean 1.6 to 1.9 eV a molecule (47% to 57% of the mean size). Their spread doesn't show this error, and how it's shared among the steps is unknown."], "members": [{"member": "θ-CuAl₂(001)", "note": "Cu(cyclo[CCH2CH2CHCHCH2CH2CH])* moves an atom of the slab by 0.76 Å, so it doesn't simply lie on the face as that was cut. Cu* moves distant atoms of the slab by up to 0.63 Å, so its energy may include a change of the face itself. On a rigid slab the saddle has no imaginary mode, so its lowest one is left out of the rates. The top moves an atom of the slab by 0.96 Å, so it doesn't simply lie on the face as that was cut.", "rev-vdW-DF2": 0.44, "r²SCAN+rVV10": 0.67, "optB88-vdW": 0.28, "RPBE": 0.34}, {"member": "θ-CuAl₂(101)", "note": "The saddle's mode hardly changes the reacting Cu–C distance, so it's mainly another motion, such as a turn, a slide or an approach to the slab. On a rigid slab the saddle has no imaginary mode, so its lowest one is left out of the rates.", "rev-vdW-DF2": 0.24, "r²SCAN+rVV10": 0.19, "optB88-vdW": 0.2, "RPBE": 0.26}], "agreement": {"margin": 0.05, "all methods but RPBE": {"on_each_member's_sign": {"agree": 2, "disagree": 0}, "on_each_pair's_order": {"agree": 1, "disagree": 0}}, "all methods": {"on_each_member's_sign": {"agree": 2, "disagree": 0}, "on_each_pair's_order": {"agree": 1, "disagree": 0}}, "r²SCAN+rVV10 against rev-vdW-DF2": {"on_each_member's_sign": {"agree": 2, "disagree": 0}, "on_each_pair's_order": {"agree": 1, "disagree": 0}, "mean_difference": 0.09, "mean_absolute_difference_as_percent_of_the_mean_size": 41.2, "mean_absolute_difference_in_changes_between_members_as_percent_of_their_mean_size": 140.0}, "optB88-vdW against rev-vdW-DF2": {"on_each_member's_sign": {"agree": 2, "disagree": 0}, "on_each_pair's_order": {"agree": 1, "disagree": 0}, "mean_difference": -0.1, "mean_absolute_difference_as_percent_of_the_mean_size": 29.4, "mean_absolute_difference_in_changes_between_members_as_percent_of_their_mean_size": 60.0}, "RPBE against rev-vdW-DF2": {"on_each_member's_sign": {"agree": 2, "disagree": 0}, "on_each_pair's_order": {"agree": 1, "disagree": 0}, "mean_difference": -0.04, "mean_absolute_difference_as_percent_of_the_mean_size": 17.6, "mean_absolute_difference_in_changes_between_members_as_percent_of_their_mean_size": 60.0}}}]}